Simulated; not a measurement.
{"material": "amorphous Ti₀.₇Be₀.₃O₁.₇ on Si", "family": "amorphous insulators on silicon, germanium and other cubic channels", "design": {"channel": "Si", "host": "Ti", "guest": "Be", "share": 0.3, "nitrogen": 0}, "what": "one periodic stack of amorphous Ti₀.₇Be₀.₃O₁.₇ and Si(001), with two interfaces", "formula": "Be14Ti32O94Si88", "method": "A stack is periodic, with two abrupt interfaces on Si(001), and has no native oxide, interlayer, hydrogen or fixed charge. The insulator has just enough extra anions to take the electrons of the faces' cut bonds. The insulator was melted and quenched between the faces by the learned potential PET-MAD, with every mass set to 25 u, under restraints that keep the channel whole, its back bonds free of anions, the anions apart and the film unpolarised. Then r²SCAN relaxed it for up to about eight steps at one k-point, with the channel's inner planes held, and lined up the two sides by the potentials at their atoms. The insulator's edges are medians over 6 cells of the glass alone, which PET-MAD quenched and r²SCAN relaxed. They are from PBE0 with 1/ε∞ of exact exchange, in one snapshot of PET-MAD's zero-point and 300 K vibrations. The channel's edges are HSE06's at r²SCAN's lattice, with the valence edge raised as spin–orbit coupling raises r²SCAN's. The code is our DFT code, but for the channel's lattice and spin–orbit shift and the glass's ε∞, which are VASP's.", "check_against_measurements": {"summary": "This method failed its check, against internal photoemission from one group on 12 channels and photoemission from seven groups on silicon. Between channels, a change in the insulator's conduction edge over the channel's valence edge was 0.68 eV off (root mean square), where 0.5 was allowed and predicting no change gives 0.70. A change of insulator was 0.69 eV off for electrons, against 0.64, and 0.87 for holes, against 0.92. Without silica, both were about twice as far off as predicting no change. Against internal photoemission, the conduction edges of insulators other than silica lay 0.5 eV too low on silicon, on average, and 0.5 eV too high on germanium. Barriers for holes were 0.7 eV too high on average, and Al₂O₃'s and HfO₂'s on silicon 0.9 to 2.3 eV too high. Nine of the alloy channels weren't compared, SiGe among them. The channel's gap, which the barrier for electrons subtracts, is unchecked, as are the density, the permittivity and the bonds.", "properties": {}}, "caveats": ["The potential feels no long-range field, and it sets where the ions near the interface end up, and so the interface's dipole. Melting eight pairs again in r²SCAN moved their mean barriers by up to 0.7 eV, and the standard errors leave that out.", "A stack has a gap if r²SCAN gives it over 0.3 eV at its one k-point. The others are averaged in, and the mean is unsound if they are the majority.", "By our own rule, a cell is partly crystallised if its cations' strongest Bragg peak is over half a perfect crystal's. Glassy ones have 0.15 to 0.4 of it, and some lie between.", "The hybrid's gaps of these glasses can miss those of real films by about 2 eV either way. Silica's is 9.9 eV against a measured 8.9 (Afanas'ev and Stesmans, 2000)."], "against_photoemission": "This very pair wasn't compared. In the check's TiO₂ on Si, the barrier for holes is 1.13 eV above one group's measured value. This design may miss by another amount.", "this_stack": {"electron_barrier_ev": null, "hole_barrier_ev": null, "r2scan_gap_at_one_k_point_ev": 0.215}, "mean_of_all_stacks": {"electron_barrier_ev": null, "hole_barrier_ev": null, "percent_with_a_gap": 20.0}, "partly_crystallised": false, "strongest_bragg_peak_of_the_cations": 0.201, "mean_atom_of_the_channel_faces": {"bonds_to_insulator_anions": 2.0, "bonds_to_insulator_cations": 0.0, "bonds_along_the_face": 0.0, "share_with_under_four_bonds": 0.0}, "largest_force_left_ev_angstrom": 0.067, "quench_ps": 14.1, "structure_from_learned_potential": {"lattice_angstrom": [[10.88, 0.0, 0.0], [0.0, 10.88, 0.0], [0.0, 0.0, 29.839]], "sites_fractional": [["Si", 0.0304, 0.007, 0.4581], ["Si", 0.2318, 0.2204, 0.4593], ["Si", 0.9904, 0.5081, 0.4642], ["Si", 0.2731, 0.7517, 0.4455], ["Si", 0.5312, 0.0166, 0.4528], ["Si", 0.7333, 0.2337, 0.4599], ["Si", 0.5164, 0.5235, 0.4558], ["Si", 0.7301, 0.7186, 0.4559], ["Si", 0.1299, 0.383, 0.4184], ["Si", 0.3757, 0.1201, 0.4118], ["Si", 0.1243, 0.8685, 0.4076], ["Si", 0.3901, 0.6228, 0.4028], ["Si", 0.6269, 0.3758, 0.4131], ["Si", 0.8842, 0.1262, 0.4161], ["Si", 0.6351, 0.8709, 0.4102], ["Si", 0.8703, 0.6141, 0.4099], ["Si", 0.0042, 0.256, 0.3688], ["Si", 0.2499, 0.9984, 0.3645], ["Si", 0.9942, 0.7455, 0.3649], ["Si", 0.2504, 0.497, 0.3656], ["Si", 0.4987, 0.2514, 0.3666], ["Si", 0.7584, 0.0036, 0.3666], ["Si", 0.509, 0.7562, 0.3621], ["Si", 0.747, 0.4944, 0.3642], ["Si", 0.125, 0.125, 0.319], ["Si", 0.375, 0.375, 0.319], ["Si", 0.125, 0.625, 0.319], ["Si", 0.375, 0.875, 0.319], ["Si", 0.625, 0.125, 0.319], ["Si", 0.875, 0.375, 0.319], ["Si", 0.625, 0.625, 0.319], ["Si", 0.875, 0.875, 0.319], ["Si", 0.0, 0.0, 0.2735], ["Si", 0.25, 0.25, 0.2735], ["Si", 0.0, 0.5, 0.2735], ["Si", 0.25, 0.75, 0.2735], ["Si", 0.5, 0.0, 0.2735], ["Si", 0.75, 0.25, 0.2735], ["Si", 0.5, 0.5, 0.2735], ["Si", 0.75, 0.75, 0.2735], ["Si", 0.125, 0.375, 0.2279], ["Si", 0.375, 0.125, 0.2279], ["Si", 0.125, 0.875, 0.2279], ["Si", 0.375, 0.625, 0.2279], ["Si", 0.625, 0.375, 0.2279], ["Si", 0.875, 0.125, 0.2279], ["Si", 0.625, 0.875, 0.2279], ["Si", 0.875, 0.625, 0.2279], ["Si", 0.0, 0.25, 0.1823], ["Si", 0.25, 0.0, 0.1823], ["Si", 0.0, 0.75, 0.1823], ["Si", 0.25, 0.5, 0.1823], ["Si", 0.5, 0.25, 0.1823], ["Si", 0.75, 0.0, 0.1823], ["Si", 0.5, 0.75, 0.1823], ["Si", 0.75, 0.5, 0.1823], ["Si", 0.125, 0.125, 0.1367], ["Si", 0.375, 0.375, 0.1367], ["Si", 0.125, 0.625, 0.1367], ["Si", 0.375, 0.875, 0.1367], ["Si", 0.625, 0.125, 0.1367], ["Si", 0.875, 0.375, 0.1367], ["Si", 0.625, 0.625, 0.1367], ["Si", 0.875, 0.875, 0.1367], ["Si", 0.9954, 0.0052, 0.0907], ["Si", 0.247, 0.2489, 0.0921], ["Si", 0.9998, 0.4984, 0.0904], ["Si", 0.2499, 0.749, 0.0901], ["Si", 0.4999, 0.0, 0.0899], ["Si", 0.7486, 0.2501, 0.0883], ["Si", 0.4989, 0.4988, 0.0905], ["Si", 0.7469, 0.7542, 0.0921], ["Si", 0.1147, 0.3614, 0.045], ["Si", 0.3718, 0.1263, 0.0467], ["Si", 0.1234, 0.8792, 0.0476], ["Si", 0.3699, 0.6185, 0.0437], ["Si", 0.6201, 0.373, 0.0428], ["Si", 0.8711, 0.1256, 0.0404], ["Si", 0.6218, 0.873, 0.0435], ["Si", 0.8731, 0.6294, 0.0485], ["Si", 0.016, 0.2223, 0.9903], ["Si", 0.2298, 0.02, 0.0021], ["Si", 0.9799, 0.773, 0.0039], ["Si", 0.2609, 0.4631, 0.0029], ["Si", 0.4716, 0.2642, 0.9979], ["Si", 0.7691, 0.9739, 0.9971], ["Si", 0.5174, 0.7228, 0.9997], ["Si", 0.731, 0.5253, 0.0037], ["Ti", 0.2262, 0.877, 0.5786], ["O", 0.3103, 0.0102, 0.5446], ["O", 0.4683, 0.6881, 0.8587], ["O", 0.8809, 0.344, 0.8493], ["O", 0.4377, 0.8958, 0.799], ["O", 0.7284, 0.0141, 0.9461], ["O", 0.9829, 0.0893, 0.8382], ["O", 0.9743, 0.5227, 0.8902], ["Ti", 0.4876, 0.3347, 0.7988], ["O", 0.8062, 0.2149, 0.7791], ["Ti", 0.0367, 0.028, 0.7228], ["O", 0.7033, 0.5578, 0.8813], ["O", 0.6418, 0.3932, 0.8057], ["Ti", 0.802, 0.3765, 0.792], ["O", 0.2465, 0.6426, 0.4795], ["Ti", 0.992, 0.23, 0.8745], ["O", 0.6518, 0.7874, 0.8984], ["O", 0.0309, 0.7291, 0.8563], ["O", 0.3745, 0.2299, 0.6767], ["O", 0.3878, 0.601, 0.6016], ["O", 0.8499, 0.9026, 0.8496], ["O", 0.5297, 0.6662, 0.7389], ["Ti", 0.531, 0.8994, 0.6683], ["Ti", 0.0284, 0.9032, 0.8503], ["O", 0.1687, 0.498, 0.9619], ["Be", 0.2742, 0.8559, 0.6884], ["O", 0.4518, 0.4624, 0.5002], ["O", 0.6195, 0.8789, 0.5928], ["O", 0.1403, 0.2667, 0.8549], ["O", 0.2912, 0.251, 0.5107], ["Ti", 0.175, 0.7569, 0.7588], ["O", 0.4117, 0.8232, 0.558], ["Be", 0.7414, 0.9546, 0.7427], ["O", 0.5152, 0.1925, 0.9531], ["O", 0.1505, 0.3342, 0.6933], ["O", 0.8055, 0.737, 0.7463], ["O", 0.117, 0.6202, 0.6273], ["O", 0.6298, 0.1271, 0.46], ["O", 0.943, 0.4101, 0.7531], ["O", 0.9737, 0.5137, 0.6805], ["Be", 0.6492, 0.4821, 0.6033], ["O", 0.6882, 0.8982, 0.6986], ["O", 0.2971, 0.3042, 0.7725], ["O", 0.8136, 0.4752, 0.9626], ["O", 0.0438, 0.7205, 0.9589], ["O", 0.1508, 0.7608, 0.5466], ["O", 0.2571, 0.7082, 0.7069], ["O", 0.648, 0.7171, 0.8147], ["O", 0.9222, 0.748, 0.584], ["O", 0.6212, 0.2193, 0.6555], ["Ti", 0.2067, 0.1948, 0.8027], ["Ti", 0.3044, 0.5735, 0.8425], ["O", 0.6248, 0.6227, 0.9867], ["O", 0.425, 0.3581, 0.5959], ["O", 0.8842, 0.9887, 0.7502], ["Be", 0.298, 0.9307, 0.8244], ["O", 0.267, 0.8214, 0.6352], ["O", 0.6716, 0.9948, 0.7864], ["Be", 0.7633, 0.6845, 0.7909], ["O", 0.8371, 0.6825, 0.6695], ["Ti", 0.4684, 0.8303, 0.8968], ["Ti", 0.068, 0.132, 0.6086], ["Ti", 0.8178, 0.0709, 0.8098], ["O", 0.619, 0.6257, 0.472], ["O", 0.3127, 0.6832, 0.7928], ["Ti", 0.3413, 0.4049, 0.5416], ["Ti", 0.9471, 0.6207, 0.6238], ["Be", 0.6554, 0.2517, 0.5553], ["O", 0.9091, 0.4916, 0.5878], ["O", 0.4053, 0.9079, 0.7034], ["O", 0.0236, 0.6205, 0.5002], ["O", 0.5239, 0.7392, 0.6519], ["Ti", 0.5741, 0.5226, 0.7104], ["Ti", 0.9843, 0.351, 0.6972], ["Ti", 0.5248, 0.7121, 0.5908], ["Ti", 0.3109, 0.3492, 0.7083], ["O", 0.848, 0.5698, 0.8015], ["O", 0.1538, 0.5134, 0.824], ["Be", 0.6284, 0.6711, 0.865], ["O", 0.1606, 0.885, 0.8063], ["O", 0.8585, 0.2957, 0.6651], ["Ti", 0.8873, 0.585, 0.7286], ["Be", 0.2307, 0.9354, 0.9132], ["O", 0.0945, 0.9482, 0.8999], ["Be", 0.4326, 0.4772, 0.6291], ["O", 0.8095, 0.7581, 0.4995], ["O", 0.6917, 0.316, 0.9081], ["O", 0.1017, 0.1414, 0.7591], ["O", 0.3395, 0.4902, 0.6715], ["O", 0.5165, 0.9718, 0.505], ["O", 0.2122, 0.494, 0.544], ["Ti", 0.5085, 0.0637, 0.8094], ["Ti", 0.0063, 0.5861, 0.8292], ["O", 0.4067, 0.4457, 0.8356], ["Ti", 0.4866, 0.7368, 0.7921], ["O", 0.5591, 0.1573, 0.568], ["O", 0.9561, 0.2266, 0.5744], ["O", 0.0413, 0.6635, 0.763], ["O", 0.126, 0.1216, 0.9877], ["Ti", 0.605, 0.1838, 0.9002], ["O", 0.2868, 0.9635, 0.9576], ["O", 0.1292, 0.1155, 0.4738], ["O", 0.3167, 0.0768, 0.8177], ["O", 0.7136, 0.3496, 0.5906], ["O", 0.8744, 0.8699, 0.987], ["O", 0.5758, 0.4821, 0.649], ["Ti", 0.2665, 0.6415, 0.6479], ["Be", 0.2658, 0.1442, 0.5475], ["Ti", 0.1013, 0.6025, 0.9223], ["O", 0.3198, 0.8903, 0.876], ["O", 0.9793, 0.2464, 0.9371], ["O", 0.4584, 0.7784, 0.9539], ["O", 0.4588, 0.0276, 0.6283], ["O", 0.9288, 0.4033, 0.4963], ["O", 0.7422, 0.2677, 0.5145], ["Be", 0.7373, 0.2872, 0.6412], ["O", 0.0308, 0.1083, 0.67], ["Be", 0.1697, 0.6243, 0.5215], ["O", 0.6318, 0.5972, 0.5752], ["Ti", 0.8764, 0.3569, 0.553], ["O", 0.9881, 0.9305, 0.5022], ["Be", 0.7678, 0.7769, 0.6984], ["Ti", 0.9612, 0.7736, 0.5266], ["Ti", 0.4808, 0.2036, 0.6294], ["O", 0.5078, 0.174, 0.7683], ["O", 0.7325, 0.496, 0.7287], ["O", 0.1479, 0.9001, 0.7168], ["Ti", 0.7204, 0.9366, 0.89], ["Ti", 0.5167, 0.9854, 0.5697], ["O", 0.4789, 0.411, 0.7384], ["O", 0.5519, 0.9856, 0.8791], ["O", 0.3445, 0.8675, 0.4663], ["O", 0.7409, 0.1088, 0.8637], ["Be", 0.3858, 0.9043, 0.5121], ["O", 0.2108, 0.1937, 0.5912], ["O", 0.2466, 0.6338, 0.8957], ["O", 0.3688, 0.3698, 0.9847], ["O", 0.0933, 0.9767, 0.5913], ["Ti", 0.801, 0.4499, 0.9019], ["O", 0.5092, 0.2109, 0.8497]]}, "structure_after_r2scan": {"lattice_angstrom": [[10.88, 0.0, 0.0], [0.0, 10.88, 0.0], [0.0, 0.0, 29.839]], "sites_fractional": [["Si", 0.028, 0.0121, 0.4563], ["Si", 0.2288, 0.2236, 0.457], ["Si", 0.9914, 0.514, 0.4631], ["Si", 0.2733, 0.7564, 0.4457], ["Si", 0.5293, 0.0212, 0.4527], ["Si", 0.7295, 0.2387, 0.459], ["Si", 0.5145, 0.5264, 0.4548], ["Si", 0.7275, 0.7206, 0.4544], ["Si", 0.1292, 0.3877, 0.4177], ["Si", 0.3739, 0.1218, 0.4113], ["Si", 0.1221, 0.8698, 0.4082], ["Si", 0.3881, 0.627, 0.4029], ["Si", 0.624, 0.3785, 0.4127], ["Si", 0.8814, 0.1309, 0.416], ["Si", 0.6329, 0.8747, 0.4104], ["Si", 0.8687, 0.6161, 0.4094], ["Si", 0.0041, 0.2574, 0.3682], ["Si", 0.2492, 0.9976, 0.3643], ["Si", 0.9945, 0.7465, 0.3645], ["Si", 0.2515, 0.4994, 0.365], ["Si", 0.4985, 0.2514, 0.366], ["Si", 0.7578, 0.0049, 0.3664], ["Si", 0.5096, 0.7568, 0.3618], ["Si", 0.7465, 0.4949, 0.3637], ["Si", 0.125, 0.125, 0.319], ["Si", 0.375, 0.375, 0.319], ["Si", 0.125, 0.625, 0.319], ["Si", 0.375, 0.875, 0.319], ["Si", 0.625, 0.125, 0.319], ["Si", 0.875, 0.375, 0.319], ["Si", 0.625, 0.625, 0.319], ["Si", 0.875, 0.875, 0.319], ["Si", 0.0, 0.0, 0.2735], ["Si", 0.25, 0.25, 0.2735], ["Si", 0.0, 0.5, 0.2735], ["Si", 0.25, 0.75, 0.2735], ["Si", 0.5, 0.0, 0.2735], ["Si", 0.75, 0.25, 0.2735], ["Si", 0.5, 0.5, 0.2735], ["Si", 0.75, 0.75, 0.2735], ["Si", 0.125, 0.375, 0.2279], ["Si", 0.375, 0.125, 0.2279], ["Si", 0.125, 0.875, 0.2279], ["Si", 0.375, 0.625, 0.2279], ["Si", 0.625, 0.375, 0.2279], ["Si", 0.875, 0.125, 0.2279], ["Si", 0.625, 0.875, 0.2279], ["Si", 0.875, 0.625, 0.2279], ["Si", 0.0, 0.25, 0.1823], ["Si", 0.25, 0.0, 0.1823], ["Si", 0.0, 0.75, 0.1823], ["Si", 0.25, 0.5, 0.1823], ["Si", 0.5, 0.25, 0.1823], ["Si", 0.75, 0.0, 0.1823], ["Si", 0.5, 0.75, 0.1823], ["Si", 0.75, 0.5, 0.1823], ["Si", 0.125, 0.125, 0.1367], ["Si", 0.375, 0.375, 0.1367], ["Si", 0.125, 0.625, 0.1367], ["Si", 0.375, 0.875, 0.1367], ["Si", 0.625, 0.125, 0.1367], ["Si", 0.875, 0.375, 0.1367], ["Si", 0.625, 0.625, 0.1367], ["Si", 0.875, 0.875, 0.1367], ["Si", 0.9962, 0.0054, 0.0909], ["Si", 0.2473, 0.2484, 0.092], ["Si", 0.9995, 0.4987, 0.0908], ["Si", 0.2497, 0.7497, 0.0905], ["Si", 0.4997, 0.0005, 0.0902], ["Si", 0.749, 0.2509, 0.0887], ["Si", 0.4983, 0.4995, 0.0905], ["Si", 0.7465, 0.7548, 0.0923], ["Si", 0.1152, 0.3635, 0.0453], ["Si", 0.3729, 0.1261, 0.0461], ["Si", 0.1254, 0.8812, 0.0476], ["Si", 0.3691, 0.6206, 0.0437], ["Si", 0.6217, 0.3749, 0.0431], ["Si", 0.8724, 0.1272, 0.0406], ["Si", 0.6214, 0.8745, 0.0434], ["Si", 0.8735, 0.6301, 0.0488], ["Si", 0.0191, 0.2237, 0.992], ["Si", 0.2303, 0.0214, 0.0015], ["Si", 0.9798, 0.7756, 0.0059], ["Si", 0.2631, 0.4636, 0.0038], ["Si", 0.4729, 0.2675, 0.9993], ["Si", 0.7712, 0.9742, 0.9985], ["Si", 0.5169, 0.7246, 0.0004], ["Si", 0.7292, 0.5299, 0.0044], ["Ti", 0.2215, 0.8881, 0.5777], ["O", 0.3093, 0.0209, 0.5437], ["O", 0.4617, 0.7052, 0.8594], ["O", 0.878, 0.3604, 0.8507], ["O", 0.4296, 0.9164, 0.7972], ["O", 0.7313, 0.0183, 0.9473], ["O", 0.9778, 0.1074, 0.8399], ["O", 0.9711, 0.5394, 0.8901], ["Ti", 0.4812, 0.3542, 0.7972], ["O", 0.8038, 0.2297, 0.7806], ["Ti", 0.0329, 0.0458, 0.7225], ["O", 0.7001, 0.5772, 0.8808], ["O", 0.6378, 0.4093, 0.803], ["Ti", 0.7998, 0.3893, 0.7942], ["O", 0.2522, 0.6504, 0.4816], ["Ti", 0.991, 0.2459, 0.8763], ["O", 0.6424, 0.8036, 0.8991], ["O", 0.0138, 0.7491, 0.8503], ["O", 0.3638, 0.2484, 0.6764], ["O", 0.381, 0.6206, 0.6037], ["O", 0.8411, 0.923, 0.8491], ["O", 0.5146, 0.6853, 0.7405], ["Ti", 0.5305, 0.916, 0.6658], ["Ti", 0.0228, 0.9226, 0.8493], ["O", 0.1746, 0.4948, 0.9606], ["Be", 0.2712, 0.8729, 0.6881], ["O", 0.4495, 0.4657, 0.4998], ["O", 0.6033, 0.8969, 0.597], ["O", 0.1375, 0.2852, 0.8555], ["O", 0.2861, 0.2577, 0.5085], ["Ti", 0.1672, 0.7742, 0.7581], ["O", 0.4046, 0.8336, 0.5586], ["Be", 0.7371, 0.9769, 0.7417], ["O", 0.5171, 0.1992, 0.9533], ["O", 0.1399, 0.3549, 0.6946], ["O", 0.7952, 0.7578, 0.7463], ["O", 0.1092, 0.6345, 0.6278], ["O", 0.627, 0.1316, 0.4619], ["O", 0.9266, 0.4261, 0.7512], ["O", 0.9564, 0.5266, 0.678], ["Be", 0.6393, 0.4935, 0.6023], ["O", 0.6857, 0.9217, 0.6973], ["O", 0.2914, 0.3202, 0.7724], ["O", 0.8115, 0.4828, 0.9621], ["O", 0.0461, 0.7226, 0.9606], ["O", 0.1479, 0.7707, 0.5465], ["O", 0.2537, 0.7266, 0.7071], ["O", 0.6416, 0.7363, 0.8153], ["O", 0.9198, 0.7627, 0.5827], ["O", 0.6106, 0.2283, 0.6545], ["Ti", 0.2002, 0.2125, 0.803], ["Ti", 0.2949, 0.5913, 0.8417], ["O", 0.6235, 0.6254, 0.9857], ["O", 0.4157, 0.3751, 0.5953], ["O", 0.88, 0.0071, 0.7498], ["Be", 0.2922, 0.9477, 0.824], ["O", 0.2607, 0.8365, 0.6352], ["O", 0.6655, 0.0148, 0.7854], ["Be", 0.7558, 0.7027, 0.7908], ["O", 0.8425, 0.7119, 0.6699], ["Ti", 0.4614, 0.8449, 0.8993], ["Ti", 0.0669, 0.1473, 0.6078], ["Ti", 0.8101, 0.0845, 0.8112], ["O", 0.6172, 0.6282, 0.4716], ["O", 0.3032, 0.7046, 0.7938], ["Ti", 0.3347, 0.4101, 0.5398], ["Ti", 0.9395, 0.6376, 0.6223], ["Be", 0.647, 0.2667, 0.5536], ["O", 0.8981, 0.5065, 0.5868], ["O", 0.4033, 0.9246, 0.7006], ["O", 0.0257, 0.6287, 0.4984], ["O", 0.5272, 0.7493, 0.6547], ["Ti", 0.5602, 0.5469, 0.708], ["Ti", 0.9715, 0.3674, 0.6956], ["Ti", 0.5195, 0.7275, 0.5926], ["Ti", 0.3017, 0.367, 0.7085], ["O", 0.8413, 0.5873, 0.7998], ["O", 0.1468, 0.5322, 0.8212], ["Be", 0.6207, 0.689, 0.8654], ["O", 0.1537, 0.9052, 0.8057], ["O", 0.847, 0.3044, 0.6644], ["Ti", 0.8768, 0.6062, 0.7268], ["Be", 0.2258, 0.9415, 0.9126], ["O", 0.0892, 0.9562, 0.8999], ["Be", 0.4232, 0.4929, 0.6285], ["O", 0.8068, 0.7618, 0.4983], ["O", 0.6807, 0.3359, 0.9055], ["O", 0.0942, 0.1596, 0.7596], ["O", 0.3325, 0.5072, 0.6718], ["O", 0.5154, 0.9762, 0.5056], ["O", 0.2088, 0.5031, 0.545], ["Ti", 0.5002, 0.0824, 0.8087], ["Ti", 0.9965, 0.6006, 0.8298], ["O", 0.401, 0.4657, 0.8334], ["Ti", 0.4797, 0.756, 0.7933], ["O", 0.5477, 0.1738, 0.5662], ["O", 0.9531, 0.2407, 0.5751], ["O", 0.0342, 0.6796, 0.758], ["O", 0.1282, 0.1235, 0.9853], ["Ti", 0.5951, 0.2024, 0.8988], ["O", 0.2868, 0.9646, 0.9565], ["O", 0.1275, 0.1191, 0.4732], ["O", 0.3094, 0.0949, 0.8182], ["O", 0.7033, 0.362, 0.5899], ["O", 0.8753, 0.8702, 0.9868], ["O", 0.5652, 0.4943, 0.6475], ["Ti", 0.2585, 0.6576, 0.6484], ["Be", 0.259, 0.1532, 0.5449], ["Ti", 0.1012, 0.6036, 0.9252], ["O", 0.3145, 0.9035, 0.8745], ["O", 0.9796, 0.255, 0.9385], ["O", 0.4542, 0.7806, 0.9547], ["O", 0.444, 0.0465, 0.627], ["O", 0.9319, 0.4113, 0.4971], ["O", 0.7381, 0.2802, 0.5138], ["Be", 0.7257, 0.2987, 0.6402], ["O", 0.0304, 0.1252, 0.6697], ["Be", 0.1685, 0.6324, 0.5213], ["O", 0.6249, 0.613, 0.5759], ["Ti", 0.8714, 0.3697, 0.5522], ["O", 0.9851, 0.9368, 0.501], ["Be", 0.7659, 0.8018, 0.6982], ["Ti", 0.9578, 0.7813, 0.524], ["Ti", 0.4689, 0.2199, 0.6285], ["O", 0.4985, 0.191, 0.7671], ["O", 0.7188, 0.5286, 0.7239], ["O", 0.1453, 0.919, 0.7165], ["Ti", 0.7131, 0.9522, 0.8911], ["Ti", 0.5034, 0.0034, 0.5689], ["O", 0.4719, 0.43, 0.7376], ["O", 0.5451, 0.0023, 0.8801], ["O", 0.3429, 0.8748, 0.466], ["O", 0.7316, 0.1256, 0.8641], ["Be", 0.3839, 0.9093, 0.5118], ["O", 0.2103, 0.2065, 0.5894], ["O", 0.2358, 0.6507, 0.8947], ["O", 0.3706, 0.3718, 0.9847], ["O", 0.0904, 0.993, 0.5893], ["Ti", 0.7942, 0.4664, 0.902], ["O", 0.4996, 0.2297, 0.8481]]}, "definitions": "The barrier for holes is the channel's valence edge less the insulator's, and that for electrons is the insulator's conduction edge less the channel's. By our own rule, the glass's valence edge passes over one filled level for every 20 anions, which in oxides usually puts it 0.2 to 0.7 eV under the highest, and with nitrogen can put it further. Its conduction edge passes over up to as many empty levels that are spread over fewer than ten atoms.", "notes_on_the_results": {"why_null": "Most of this design's stacks have no gap, so charge can cross their interfaces and pin the line-up. The mean barriers are left null, as are those of each stack with no gap."}, "run_times": ["r²SCAN and HSE06 on the channel's crystal in our DFT code (8 atoms): 26 s on 16 vCPUs (Intel Xeon).", "melt, quench and vibrations of the glass with PET-MAD, 6 runs (108 atoms): 2,177 to 2,855 s each on 4 vCPUs (AMD EPYC).", "r²SCAN relaxation of the glass in our DFT code, 6 runs (108 atoms): 207 to 494 s each on 16 vCPUs (Intel Xeon).", "levels of the glass in our DFT code, once with HSE06 and twice with dielectric-dependent PBE0, 6 runs (108 atoms): 280 to 681 s each on 16 vCPUs (AMD EPYC, Intel Xeon).", "melt and quench of the insulator on the channel with PET-MAD, 10 runs (228 atoms): 713 to 1,749 s each on 16 vCPUs (AMD EPYC, Intel Xeon).", "r²SCAN relaxation of the stack in our DFT code, 10 runs (228 atoms): 120 to 302 s each on 16 vCPUs (AMD EPYC, Intel Xeon)."]}